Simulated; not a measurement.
{"formula": "KEuPSe4", "space_group": "P2_1/m", "property": "the gap and the moments in a hybrid functional", "method": {"name": "a hybrid functional, starting from the crystal as relaxed in r²SCAN+rVV10", "program": "our DFT code", "settings": {"hybrid": "PBE0"}, "run_in": "PBE0", "as_run": ["Our DFT code calculated the crystal as relaxed in r²SCAN+rVV10, with no atom moved and in its magnetic order, in PBE0, which has 25% exact exchange at every range, with the rest of exchange and correlation from PBE."], "in_general": "Bands and any moments are made self-consistent in the hybrid from the ground state's magnetic order, with atoms held and without spin–orbit coupling. The less a crystal screens, the more exact exchange it needs. In our tests against 125 nonmagnetic solids' measured gaps, HSE06 was mostly nearer where PBE0 gave under 5 eV, which averaged 0.5 too wide. PBE0 was nearer above. Beyond 6.5 eV both fell short. Our DFT code gives the levels and the moments, and our own scripts find the band edges among them.", "caveats": ["With divalent europium a hybrid's gap can depend on the code. In HSE06, on the same structures of 18 such crystals, VASP's gap was 6 to about 75% narrower than that of our DFT code, with a median of 13%. The difference was mostly about 0.2 eV, so it matters most in narrow gaps. Our DFT code is probably nearer to HSE06's own result, since its all-electron and PAW gaps agreed within 3% in three such crystals, though no independent code has confirmed that."]}, "notes": ["Our DFT code calculated the crystal as relaxed in r²SCAN+rVV10, with no atom moved and in its magnetic order, in PBE0, which has 25% exact exchange at every range, with the rest of exchange and correlation from PBE."], "structure": {"cell": {"a": 6.797, "b": 6.902, "c": 8.912, "beta": 107.77}, "sites": [["K", "2e", 0.2266, 0.25, 0.4308], ["Eu", "2e", 0.2715, 0.25, 0.9512], ["P", "2e", 0.702, 0.25, 0.8044], ["Se", "2e", 0.8787, 0.25, 0.0586], ["Se", "2e", 0.9021, 0.25, 0.6514], ["Se", "4f", 0.4938, 0.5042, 0.7583]], "relaxed_in": "r²SCAN+rVV10", "starting_structure": "a measured one from the Crystallography Open Database"}, "values": {"band_gap_by_PBE0_in_eV": 2.28}, "notes_on_the_results": {"notes": ["Band gap (PBE0): 2.28 eV, indirect. The least direct gap is 2.31 eV. That is in the zone of the magnetic cell, which is twice as large as the crystal's primitive cell and folds its bands. r²SCAN+rVV10's own gap is 0.16 eV, and direct. With divalent europium this gap depends on the code: VASP's is usually narrower than our DFT code's.", "Moments in PBE0: Eu 6.92 (6.83 before) μB, with a net moment of 0.00 μB per formula unit."]}, "run_times": {"this_calculation": ["Our DFT code, PBE0 single point (28 atoms, 9 k-points, spin-polarised): 71 s on 32 vCPUs (Intel Xeon).", "Our DFT code, PBE0 single point with band energies, 2 runs (28 atoms, 9 k-points, spin-polarised): 1.9 min (bands at 9 k-points) and 2.5 min (bands at 8 k-points) on 32 vCPUs (AMD EPYC).", "Together these used 3.0 vCPU-hours."]}}